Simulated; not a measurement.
{"formula": "Ag2As2O7", "space_group": "C2/m", "property": "Bader charges", "method": {"name": "r²SCAN, with Bader's analysis of the density", "program": "our DFT code", "known_error": "In our tests on over 100 crystals, our DFT code's and VASP's mean charges of an element differed by 0.01 e in the median, and by about 0.3 e at most, in perchlorates, where our DFT code's match a calculation with all the electrons."}, "notes": ["Sites are numbered by element in the order of the structure's list, and are given only where an element's atoms differ by 0.05 e or more.", "A Bader charge is not an oxidation state: in a salt it's usually smaller, and in an alloy it also counts how the atoms share the space.", "Our own script averages the atoms' charges, and gives any maximum of the density on a bond between two like atoms of a non-metal or metalloid to those atoms.", "The remaining notes are on the crystal's structure and ground state.", "r²SCAN can choose the wrong magnetic order, or give one to a crystal that really has none."], "caution": "The crystal's structure or ground state is in some doubt; see the notes after the results.", "values": {"mean_charges_e": {"Ag": 1.13, "As": 2.85, "O": -1.14}, "charges_of_unlike_sites_e": {"O1": -1.3, "O2": -1.09, "O3": -1.12}, "mean_basin_volumes_Å3": {"Ag": 16.7, "As": 7.8, "O": 15.0}}, "structure": {"cell": {"a": 7.48, "b": 8.988, "c": 4.812, "beta": 108.02}, "sites": [["Ag", "4g", 0, 0.3059, 0], ["As", "4i", 0.2061, 0, 0.4104], ["O", "2c", 0, 0, 0.5], ["O", "4i", 0.3799, 0, 0.7362], ["O", "8j", 0.2149, 0.1553, 0.2252]], "relaxed_in": "r²SCAN", "starting_structure": "a calculated one from the Alexandria database"}, "ground_state": {"method": "r²SCAN", "program": "our DFT code", "energy_above_hull_meV_per_atom": 51, "magnetic_order": "antiferromagnetic"}, "notes_on_the_results": {"notes": ["The remaining notes are on the crystal's structure and ground state.", "Without a U, the gap in r²SCAN of a compound with moments on an open d shell can be several times too narrow."]}, "run_times": {"this_property": ["Our DFT code, r²SCAN single point with Bader charges (22 atoms, 144 k-points, spin-polarised): 31 s on 16 vCPUs (AMD EPYC)."]}}